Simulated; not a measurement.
{"formula": "Y2Fe3Ru", "space_group": "P6_3/mmc", "property": "plasma frequency and Fermi velocity", "method": {"name": "r²SCAN", "program": "The DFT code and BoltzTraP2 26.3.1", "known_error": "In our tests on 28 metals, its plasma frequencies missed the measured ones by 13% in the median and were mostly too high, most of all in the magnets Fe and FeSn, at 1.7 and 2.6 times the measured."}, "notes": ["BoltzTraP2 interpolated the bands from 105 irreducible k-points. The sums over the Fermi surface are at 300 K, without spin–orbit coupling. The plasma frequency is Drude's, unscreened. All electrons are taken to have one mean free path λ, which isn't calculated. Correlations that make electrons heavier are left out.", "These are the figures of the magnetic order that is given, and can change much with that order.", "The remaining notes are on the crystal's structure and ground state.", "r²SCAN puts the magnetic metals Cr, Fe and Co too low in energy beside many of their compounds, so one that has been made can seem unstable, most of all where that element is among its competing phases.", "r²SCAN can give a metal moments that are too large, or that the real one lacks, and can choose the wrong order."], "structure": {"cell": {"a": 5.205, "c": 8.761}, "sites": [["Y", "4f", "1/3", "2/3", 0.0635], ["Fe", "6h", 0.8347, 0.6694, 0.25], ["Ru", "2a", 0, 0, 0]], "relaxed_in": "r²SCAN", "starting_structure": "a calculated one from the Alexandria database"}, "values": {"plasma_frequency_eV": 2.63, "rms_fermi_velocity_1e5_m_per_s": 2.46, "resistivity_times_mean_free_path_1e-16_ohm_m2": 22.2, "lowest_plasma_frequency_eV": 2.27, "highest_plasma_frequency_eV": 3.23, "resistivity_times_mean_free_path_along_best_axis_1e-16_ohm_m2": 16.0, "resistivity_times_mean_free_path_along_worst_axis_1e-16_ohm_m2": 27.5, "spin_polarisation_of_current_percent": 55}, "ground_state": {"method": "r²SCAN", "program": "dft", "energy_above_hull_meV_per_atom": 77, "magnetic_order": "ferromagnetic"}, "notes_on_the_results": {"notes": ["The plasma frequency is 2.27 eV in the ab plane and 3.23 along c, with a root mean square of 2.63.", "The resistivity times λ is 27.5 × 10⁻¹⁶ Ω m² in the ab plane and 16.0 along c, with a harmonic mean of 22.2.", "The mean plasma frequency is 2.32 eV for the majority spin and 1.24 eV for the minority spin, which add in squares. In these sums the two spins have 0.20 and 0.55 states per eV and atom, with root-mean-square velocities of 4.15 and 1.36 × 10⁵ m/s. With one relaxation time, the current's spin polarisation is 55%, in favour of the majority spin."]}, "run_times": {"this_property": ["r²SCAN single point with band energies, 3 runs (12 atoms, 600 k-points, spin-polarised): from 21 s (bands at 105 k-points) to 30 s (bands at 320 k-points) on 16 vCPUs (AMD EPYC), summing to 74 s.", "BoltzTraP2, band interpolation and Boltzmann transport, 2 runs (12 atoms): 5 s (16 bands, 48 irreducible k-points) and 6 s (17 bands, 105 irreducible k-points) on 4 vCPUs.", "Together these used 20 vCPU-minutes."]}}